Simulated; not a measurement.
{"formula": "Sr2FeInO5", "space_group": "Cmc2_1", "property": "magnetic ground state among collinear orders", "method": {"name": "r²SCAN+U (U = 2.5 eV on Fe)", "program": "dft", "known_error": "On oxides and halides with a U in our tests, it told rightly whether a magnet has a net moment or is an antiferromagnet in 158 of 184, missed measured ordered moments by 0.3 μB on average, and gave an order to 10 of 11 that really have none. Its competing phases and elements may have used one too. Put on one zero, their energies agreed within 0.13 meV per atom in nine of ten, but about one magnetic run in fifty ended in another state."}, "notes": ["The moments are spins alone, and a site's is that within a sphere whose radius is about 0.4 of its atom's shortest bond.", "A label such as O4 counts that element's sites, in the structure's order.", "In our tests on oxides, the gap in r²SCAN with a U missed measured ones by 0.5 eV on average, and was about as often too wide as too narrow."], "caution": "Some of these results are doubtful; see the notes after them.", "structure": {"cell": {"a": 3.328, "b": 14.189, "c": 10.471}, "sites": [["Sr", "4a", 0, 0.1179, 0], ["Sr", "4a", 0, 0.1328, 0.4223], ["Fe", "4a", 0, 0.4925, 0.2351], ["In", "4a", 0, 0.2168, 0.703], ["O", "4a", 0, 0.0544, 0.6729], ["O", "4a", 0, 0.286, 0.0661], ["O", "4a", 0, 0.2976, 0.3367], ["O", "4a", 0, 0.3752, 0.6983], ["O", "4a", 0, 0.4998, 0.9128]], "relaxed_in": "r²SCAN+U (U = 2.5 eV on Fe)", "starting_structure": "a calculated one from the Alexandria database"}, "values": {"magnetic_order": "antiferromagnetic", "kind_of_order_is_decided_in_this_method": true, "net_moment_μB_per_formula_unit": 0.0, "site_moments_μB": {"Fe": [3.72, -3.72], "O4": [0.17, -0.17], "O5": [0.2, -0.2]}, "list_of_orders": [{"order": "the ground state's order (spins opposed in all of the Fe–Fe pairs at 3.33 Å and none at 5.25 Å)", "energy_meV_per_magnetic_atom": -86}, {"order": "spins opposed in all of the Fe–Fe pairs at 3.33 Å and half at 5.25 Å", "energy_meV_per_magnetic_atom": -85}, {"order": "spins opposed in all of the Fe–Fe pairs at 3.33 Å and all at 5.25 Å", "energy_meV_per_magnetic_atom": -84}, {"order": "spins opposed in half of the Fe–Fe pairs at 3.33 Å and all at 5.25 Å", "energy_meV_per_magnetic_atom": -45}, {"order": "parallel spins", "energy_meV_per_magnetic_atom": 0}]}, "ground_state": {"method": "r²SCAN+U", "program": "dft", "energy_above_hull_meV_per_atom": 42}, "notes_on_the_results": {"notes": ["By their coarse meshes of k-points, the list's energies can be several meV off.", "The crystal's relaxation moved far from the starting structure.", "Spins are opposed in all of the Fe–Fe pairs at 3.33 Å. The spins form alternating (110) layers, 3.2 Å apart.", "This is the lowest state found from 12 collinear starts. The list's distances and energies, per Fe, are from rougher runs with fewer k-points, on the structure relaxed from parallel spins. With the two compared states relaxed and with the full k-points, this state lies 91 meV per Fe below parallel spins. The list leaves out further states, from −44 up."]}}